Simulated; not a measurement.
{"formula": "Sr2InGaO5", "space_group": "Cmc2_1", "property": "refractive index and optical absorption", "method": {"name": "r²SCAN by independent particles, moved to HSE06's gap, without excitons, local fields, phonons or spin–orbit coupling", "program": "dft", "known_error": "In our tests on 54 crystals with direct gaps over 1.2 eV, it missed the refractive index measured below the gap by 3% on average, while Abbe numbers were about a quarter too high, and absorption near the edge was often only half the measured."}, "notes": ["The onsets share the error of HSE06's gap. In our tests on 31 oxides and halides of Zn, Cd, Ga, In, Ge, Sn or Sb, HSE06's gap was nearly always narrower than the measured one, by 0.55 eV on average.", "The remaining notes are on the crystal's structure and ground state.", "The gap in r²SCAN is typically 20 to 30% too narrow, by our tests."], "structure": {"cell": {"a": 3.286, "b": 14.198, "c": 10.529}, "sites": [["Sr", "4a", 0, 0.1184, 0], ["Sr", "4a", 0, 0.1324, 0.4251], ["In", "4a", 0, 0.2177, 0.7047], ["Ga", "4a", 0, 0.4948, 0.2376], ["O", "4a", 0, 0.0539, 0.6758], ["O", "4a", 0, 0.2868, 0.0685], ["O", "4a", 0, 0.2955, 0.3385], ["O", "4a", 0, 0.3764, 0.6962], ["O", "4a", 0, 0.5002, 0.9121]], "relaxed_in": "r²SCAN", "starting_structure": "a calculated one from the Alexandria database"}, "values": {"refractive_index_at_long_wavelengths": 1.91, "electronic_permittivity": 3.64, "refractive_index_at_589_nm": 1.94, "refractive_index_at_589_nm_by_polarisation": {"along a": 1.97, "along b": 1.94, "along c": 1.92}, "birefringence_at_long_wavelengths": 0.046, "birefringence_at_589_nm": 0.048, "abbe_number": 33, "onset_of_direct_absorption_at_1_per_μm_eV": 4.04, "onset_above_band_gap_eV": 0.16, "onset_of_direct_absorption_at_10_per_μm_eV": 5.0, "direct_absorption_at_589_nm_per_μm": 0, "efficiency_of_an_ideal_solar_cell_0.5_μm_thick_by_direct_absorption_percent": 0.0}, "ground_state": {"method": "r²SCAN", "program": "dft", "energy_above_hull_meV_per_atom": 21, "magnetic_order": "none"}, "notes_on_the_results": {"notes": ["Every transition is moved up by 0.87 eV, which makes the least direct gap 3.98 eV, as in HSE06. The band gap in HSE06 is 3.88 eV, and without phonons nothing is absorbed between the two.", "The transition across r²SCAN's least direct gap, at Γ, is weak: its Kane energy 2|p|²/m is 0.91 eV, as a mean over polarisations (0.00 along a, 0.00 along b and 2.7 along c). That is summed over the 2 transitions within about 0.03 eV of the lowest. The first transition at that point whose mean Kane energy is 1 eV or more lies 0.04 eV higher.", "Some polarisation reaches 1 per μm at 4.02 eV, and at 4.17 eV all of them do, a spread of 0.15 eV. By axis, it is first reached at 4.17 eV along a, 4.03 eV along b and 4.02 eV along c.", "Up to 11 eV, the mean ε₂, smoothed, has a peak of 4.2 at 9.3 eV."]}, "run_times": {"this_property": ["HSE06 single point with band energies (18 atoms, 81 k-points, bands at 6 k-points): 80 s on 16 vCPUs (AMD EPYC).", "r²SCAN single point with independent-particle optics, 2 runs (18 atoms, 80 k-points): 38 s (1 k-point for the optics, 49 empty bands) and 10 min (74 empty bands) on 4 vCPUs (AMD EPYC).", "Together these used 64 vCPU-minutes."]}}